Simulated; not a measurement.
{"formula": "BaYAgTe3", "space_group": "Cmcm", "property": "point defect", "of": {"defect": "Dy on Y's site"}, "method": {"name": "r²SCAN+rVV10 supercell at one k-point, searched from several starting structures in PBEsol, corrected for its size, and set against HSE06's band edges, with the 4f electrons of Dy held in the core, as many as Dy³⁺ has", "program": "VASP 6.6.1, with our DFT code for the band edges and the permittivity, and pydefect 0.10.1 for the correction", "known_error": "This sort of defect wasn't checked systematically, but donors' levels deeper than 0.1 eV were 0.4 eV from measured ones on average, and anion vacancies' 0.6 eV; any level at which the 4f shell of Dy gains or loses an electron is missing, and so is any charge that needs one; formation energies were 0.5 eV off for Schottky and Frenkel pairs, nearly all in halides, and a like calculation of neutral oxygen vacancies was 0.8 eV off."}, "notes": ["Charges from +2 to −2 were calculated, in a supercell of 48 atoms whose images lie 10.1 Å apart. There, at one mean-value k-point, away from Γ, VASP relaxed 15 defect structures with PBEsol, and then, with r²SCAN+rVV10, the best at each charge that the defect held. A relaxation stops, often at its first step in the second functional, once it is predicted to gain under 4 meV more in the first or 8 meV in the second, and that gain is counted. One that runs out of steps may have up to 50 meV left. The size correction (after Kumagai and Oba) uses a static permittivity of 13.5 to 16.9 by axis.", "The 4f electrons of Dy are held in the core, so any band edge, level or trapping that they would bring is left out.", "An electron that might trap itself beside it wasn't sought. Only the nearest neighbours are listed, so longer bonds may be left out.", "The remaining notes are on the crystal's structure and ground state.", "r²SCAN+rVV10 puts Cu's and Ag's filled d levels too high, so such a compound's gap is typically 0.6 to 1.1 eV too narrow, and can close.", "With spin–orbit coupling a gap in r²SCAN+rVV10 is usually too narrow, so it needn't be nearer the real one than the gap without."], "structure": {"cell": {"a": 4.505, "b": 14.955, "c": 11.417}, "sites": [["Ag", "4c", 0, 0.4683, 0.25], ["Ba", "4c", 0, 0.7551, 0.25], ["Y", "4a", 0, 0, 0], ["Te", "4c", 0, 0.0797, 0.25], ["Te", "8f", 0, 0.3608, 0.0509]], "relaxed_in": "r²SCAN+rVV10", "starting_structure": "a measured one from the Crystallography Open Database"}, "values": {"host_band_gap_eV": 1.36, "stable_charges": [0], "transition_levels": [], "formation_energy_with_fermi_level_at_valence_band_top_eV": {"0": 0.05}, "formation_energy_with_fermi_level_in_mid_gap_eV": 0.05, "growth_for_these_energies": {"favours_the_defect": "most", "chemical_potentials_from_elements_at_0_K_eV": {"Dy": -4.44, "Y": -4.47}, "in_equilibrium_with": ["solid BaDyAgTe₃ (structure by analogy)"]}}, "ground_state": {"method": "r²SCAN+rVV10", "program": "our DFT code", "energy_above_hull_meV_per_atom": 0, "magnetic_order": "none"}, "notes_on_the_results": {"notes": ["Aligned by the mean electrostatic potential, HSE06's valence-band top lies 0.25 eV below r²SCAN+rVV10's, and its conduction-band bottom 0.11 eV above r²SCAN+rVV10's, whose gap is 1.01 eV with the supercell's settings. These values leave out spin–orbit coupling, which narrows the ground state's gap by 0.23 eV. Unless it is said below, a deep level stays put while those edges move, so its depth changes by that edge's shift.", "The defect is neutral at every Fermi level, with no level in the gap.", "At a charge of 0, it has 6 Te at 3.09 to 3.12 Å and 4 Ag at 3.67 Å, where Y had 6 Te at 3.09 to 3.12 Å and 4 Ag at 3.67 Å."]}, "run_times": {"this_property": ["Our DFT code, r²SCAN single point, 2 runs (12 atoms): 11 s (24 k-points) and 41 s (120 k-points) on 4 vCPUs.", "Our DFT code, r²SCAN single point with band energies (12 atoms, 24 k-points, bands at 49 k-points): 8 s on 16 vCPUs (AMD EPYC).", "Our DFT code, r²SCAN single point with band energies, 2 runs (12 atoms): 25 s (24 k-points, bands at 8 k-points) and 41 s (81 k-points, bands at 4 k-points) on 4 vCPUs (Intel Xeon).", "Our DFT code, HSE06 single point (12 atoms, 48 k-points): 76 s on 32 vCPUs (AMD EPYC).", "Our DFT code, r²SCAN DFPT Γ-point phonons, permittivity and Born charges with their ground state (12 atoms, 81 k-points, further k-points of its own for the field's response): 1.9 min on 16 vCPUs (AMD EPYC).", "pydefect, finite-size charge corrections, 12 runs: 2 to 3 s each on 4 vCPUs, summing to 26 s.", "Its runs, timed or not, include those on the perfect crystal, and any on an element, but not those behind its hull of competing phases."]}}